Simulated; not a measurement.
{"formula": "Mn4ZnAlC2", "space_group": "P-6m2", "property": "altermagnetism and spin splitting", "method": {"name": "r²SCAN", "program": "dft", "known_error": "Its classing of a given order agreed with a second analysis for all 137 antiferromagnets in our tests, and r²SCAN overstated the largest splitting by 40% in the one metal that we set against photoemission (Yang et al., arXiv:2405.12575)."}, "notes": ["The remaining notes are on the crystal's structure and ground state.", "r²SCAN can give a metal moments that are too large, or that the real one lacks, and can choose the wrong order."], "structure": {"cell": {"a": 2.874, "c": 12.755}, "sites": [["Mn", "2g", 0, 0, 0.335], ["Mn", "2h", "1/3", "2/3", 0.166], ["Zn", "1a", 0, 0, 0], ["Al", "1d", "1/3", "2/3", 0.5], ["C", "2i", "2/3", "1/3", 0.2496]], "relaxed_in": "r²SCAN", "starting_structure": "a calculated one, made by putting other elements into a structure from the Materials Project or the Crystallography Open Database and relaxing it with the learned potential PET-OMat"}, "values": {"is_altermagnet": true, "largest_spin_moment_within_a_sphere_μB": 2.54, "wave_type": "g", "mean_splitting_in_the_top_1_eV_of_filled_states_eV": 0.028, "mean_splitting_in_the_bottom_1_eV_of_empty_states_eV": 0.018, "largest_splitting_in_those_filled_states_eV": 0.191, "largest_spin_polarisation_of_a_current_percent": 0, "is_clearly_below_other_sorts_of_order": false, "best_other_order_less_best_altermagnet_meV_per_magnetic_atom": 0.8}, "ground_state": {"method": "r²SCAN", "program": "dft", "energy_above_hull_meV_per_atom": 11, "magnetic_order": "antiferromagnetic"}, "notes_on_the_results": {"notes": ["In the calculated order, spins are parallel out to 3.96 Å, and opposed in all of the Mn1–Mn1 pairs at 4.21 Å and in all of the Mn2–Mn2 pairs at 4.23 Å. An element's sites are numbered as they come in the structure. The real crystal's pattern can be another.", "It is an altermagnet, of g-wave type. No translation or inversion takes one spin's atoms to the other's, but a sixfold rotoinversion does. So the two spins' bands are split, with a sign that changes across four surfaces through Γ. Of the orders that were searched, the best that isn't an altermagnet lies within 4 meV per Mn of it, which is too close to rank. The two oppose about the same shares of the near pairs of spins, so a list of orders by those shares may show them as one. An order that alternates from cell to cell is no altermagnet. For each of the 3 distinct ways to double the cell, the one that is most like this order was also run, with no atom moved from this order's own relaxed structure. The lowest of those, which alternates across the (001) planes, lies 9.7 meV per Mn higher. The energy that is given for the best other order counts the lowest of the doubled cells too.", "The splittings leave out spin–orbit coupling, and are between each band and the same band of the other spin at its k-point. A mean splitting is over a mesh of 1,009 k-points that is skewed to keep off the planes where symmetry allows no splitting. The largest splitting found in the top 1 eV of the filled states is 0.19 eV, between −0.66 and −0.47 eV from the Fermi level, at a point near k = (0.26, 0.17, 0.17). Bands are paired in order of energy, which understates a splitting where they cross. By its symmetry, a current is unpolarised in every direction. Here k is in the reciprocal axes of the conventional cell."]}, "run_times": {"this_property": ["r²SCAN single point with band energies (8 atoms, 1,156 k-points, bands at 504 k-points, spin-polarised): 28 s on 16 vCPUs (AMD EPYC).", "r²SCAN single point (8 atoms, 784 k-points, spin-polarised): 32 s on 4 vCPUs (AMD EPYC).", "r²SCAN single point, 3 runs (16 atoms, 392 k-points, spin-polarised): 14 to 37 s each on 16 vCPUs, summing to 72 s.", "Together these used 29 vCPU-minutes."]}}